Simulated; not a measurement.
{"formula": "BaHf(BO3)2", "space_group": "R-3c", "property": "point defect", "of": {"defect": "K on Ba's site"}, "method": {"name": "DD-RSH-CAM supercell at one k-point, with the atoms held where r²SCAN left them after a search in PBEsol, and corrected for its size", "program": "VASP 6.6.1, with our DFT code for the band gap and the permittivities, and pydefect 0.10.1 for the correction", "known_error": "Four deep acceptors' levels were 0.4 to 1.2 eV deeper than measured."}, "notes": ["Charges from +1 to −1 were calculated, in a supercell of 80 atoms whose images lie 10.3 Å apart. There, at one mean-value k-point, away from Γ, VASP relaxed eight defect structures with PBEsol, and then, with r²SCAN, the best at each charge that the defect held. A relaxation stops, often at its first step in the second functional, once it is predicted to gain under 4 meV more in the first or 8 meV in the second, and that gain is counted. One that runs out of steps may have up to 50 meV left. The size correction (after Kumagai and Oba) uses a static permittivity of 11.3 to 12.9 by axis.", "Only the nearest neighbours are listed, so longer bonds may be left out.", "The remaining notes are on the crystal's structure and ground state.", "The gap in r²SCAN is typically 20 to 30% too narrow, by our tests."], "caution": "Some of these results are doubtful; see the notes after them.", "values": {"host_band_gap_eV": 8.68, "stable_charges": [0, -1], "further_charges_may_be_stable": true, "transition_levels": [{"charges": "0/-1", "above_valence_band_eV": 1.88, "below_conduction_band_eV": 6.8}]}, "structure": {"cell": {"a": 5.155, "c": 33.952}, "sites": [["Ba", "6a", 0, 0, 0.25], ["Hf", "6b", 0, 0, 0], ["B", "12c", 0, 0, 0.1312], ["O", "36f", 0.0334, 0.4593, 0.2971]], "relaxed_in": "r²SCAN", "starting_structure": "a measured one from the Crystallography Open Database"}, "ground_state": {"method": "r²SCAN", "program": "our DFT code", "energy_above_hull_meV_per_atom": 0, "magnetic_order": "none"}, "notes_on_the_results": {"notes": ["VASP then ran DD-RSH-CAM on three of the defect's structures and on the perfect cell, with the atoms held. Those are the states that were stable in r²SCAN or might become so, and the hybrid hasn't tested any other charge. The valence-band top is the perfect cell's highest level, moved by r²SCAN's step from its k-point to the true top, and the gap of 8.7 eV is DD-RSH-CAM's by our DFT code. These values leave out spin–orbit coupling, which narrows the ground state's gap by 0.02 eV. DD-RSH-CAM's share of exact exchange falls from 100% at short range to 31% at long range, which is the inverse of the crystal's electronic permittivity, and is half way between at 0.3 Å. Where a band edge is made of d levels whose shell isn't full, DD-RSH-CAM's gap can be far too wide: by 1 to 3 eV in the monoxides from MnO to NiO (Liu et al., 2020, J. Phys.: Condens. Matter 32, 015502). In our tests it is 0.7 eV too wide in TiO₂, whose shell is empty, and in LiCoO₂, whose cobalt has no moment, it is 6.5 eV where HSE06 gives 4.2.", "As the Fermi level rises through the gap, the defect's charge goes from 0 to −1. (0/−1) lies 1.88 eV above the valence-band top and 6.80 eV below the conduction-band bottom. No positive state was found to be stable in the gap (but no starting structure put a second hole into the first one's distortion).", "Counting from the valence-band top, the study from r²SCAN's energies, in HSE06's gap of 6.6 eV, has (0/−1) at 1.10 eV. That puts (0/−1) 5.50 eV below HSE06's conduction-band bottom. That study's energy at a charge of 0 isn't plain r²SCAN's, whose self-interaction tends to spread a carrier. The trapped hole's energy is taken from its orbital, as calculated in the same structure without that carrier.", "At a charge of −1, it has 12 O at 2.84 to 3.34 Å and 6 B at 3.40 Å, where Ba had 12 O at 2.79 to 3.29 Å and 6 B at 3.39 Å. At a charge of 0, with one unpaired electron and 72% of the atoms' spin on one O, it has 12 O at 2.79 to 3.43 Å and 6 B at 3.27 to 3.53 Å, where Ba had 12 O at 2.79 to 3.29 Å and 6 B at 3.39 Å.", "At a charge of 0, DD-RSH-CAM leaves a force of 1.9 eV/Å, net of any in the perfect cell, on an atom, so that state might gain up to some tenths of an eV by relaxing. With self-interaction taken out, the study in r²SCAN traps a hole 1.10 eV from the valence-band top, at a charge of 0. Methods can differ by half an eV or more on such a carrier, even on one structure.", "The remaining notes are on the crystal's structure and ground state.", "The crystal's relaxation began in space group R3c with 20 atoms in the primitive cell, and ended within 0.03 Å of the higher symmetry of space group R-3c."]}, "run_times": {"this_property": ["Our DFT code, r²SCAN DFPT permittivity and Born charges with their ground state (20 atoms, 49 k-points, further k-points of its own for the field's response): 38 s on 4 vCPUs (Intel Xeon 6975P-C).", "Our DFT code, RPA@r²SCAN dielectric matrix at one q-point with its ground state (20 atoms, 4 k-points, 1,086 empty bands, 150 eV screening cutoff): 21 s on 16 vCPUs (AMD EPYC).", "Our DFT code, DD-RSH-CAM single point (20 atoms, 25 k-points): 43 s on 16 vCPUs (AMD EPYC).", "Our DFT code, DD-RSH-CAM's screened stand-in single point with band energies (20 atoms, 25 k-points, bands at 1 k-point): 61 s on 16 vCPUs (AMD EPYC).", "Our DFT code, r²SCAN single point, 2 runs (20 atoms): 16 s (49 k-points) and 29 s (196 k-points) on 4 vCPUs (Intel Xeon).", "Our DFT code, HSE06 single point with band energies (20 atoms, 25 k-points, bands at 1 k-point): 49 s on 16 vCPUs (AMD EPYC).", "Our DFT code, r²SCAN single point with band energies (20 atoms, 100 k-points, bands at 4 k-points): 16 s on 4 vCPUs (AMD EPYC).", "Our DFT code, r²SCAN DFPT Γ-point phonons, permittivity and Born charges with their ground state (20 atoms, 49 k-points, further k-points of its own for the field's response): 3.3 min on 4 vCPUs (Intel Xeon 6975P-C).", "pydefect, finite-size charge corrections, 16 runs: 2 to 4 s each on 4 vCPUs (AMD EPYC), summing to 37 s.", "Its runs, timed or not, include those on the perfect crystal, and the semilocal search for the defect's structures."]}}